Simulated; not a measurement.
{"formula": "GaBO3", "space_group": "R-3c", "property": "relaxed structure and formation energy", "method": {"name": "r²SCAN", "program": "dft", "known_error": "On oxides and halides in our tests, it missed measured formation enthalpies by 0.07 eV per atom and volumes by 1% on average. Its competing phases and elements may have used any of our builds. Put on one zero, their energies agreed within 0.13 meV per atom in nine of ten, but about one magnetic run in fifty ended in another state."}, "notes": ["A learned potential took the relaxation's first steps, and DFT finished it. No distortion of lower symmetry was looked for, except any that an order of spins or orbitals brings, so the crystal may be unstable against one.", "The hull is built from a list of measured and predicted phases of these elements, in the same method. Most of those were relaxed by a learned potential and then loosely by DFT, which in a few left the potential's cell as it was.", "The formation energy is relative to α-Ga, α-rhombohedral B and O₂ molecules.", "Our list of phases has no other structure of this formula, so none was compared.", "The gap in r²SCAN is typically 20 to 30% too narrow, by our tests."], "structure": {"cell": {"a": 4.572, "c": 14.198}, "sites": [["Ga", "6b", 0, 0, 0], ["B", "6a", 0, 0, 0.25], ["O", "18e", 0.301, 0, 0.25]], "relaxed_in": "r²SCAN", "before_relaxation": {"source": "a measured one from the Crystallography Open Database", "space_group": "R-3c", "cell": {"a": 4.566, "c": 14.176}, "sites": [["Ga", "6b", 0, 0, 0], ["B", "6a", 0, 0, 0.25], ["O", "18e", 0.302, 0, 0.25]]}}, "values": {"formation_energy_eV_per_atom": -2.343, "energy_above_hull_meV_per_atom": 0, "cohesive_energy_eV_per_atom": 5.85, "band_gap_eV": 5.03, "gap_is_direct": true, "least_direct_gap_eV": 5.03, "density_g_per_cm3": 4.98, "volume_Å3_per_atom": 8.57, "magnetic_order": "none", "dimensions_of_bonding": 3, "is_polar": false, "nearest_neighbours_Å": {"B–O": 1.38, "Ga–O": 1.99}, "neighbours": {"Ga": "6 O at 1.99 Å [GaO₆ octahedron]", "B": "3 O at 1.38 Å", "O": "1 B at 1.38 Å and 2 Ga at 1.99 Å"}, "shortest_distances_of_other_pairs_Å": {"Ga–Ga": 3.55}, "lowest_mixture_of_other_formulas": [{"formula": "B2O3", "space_group": "P3_121", "share_of_atoms": 0.5, "formation_energy_eV_per_atom": -2.544, "structure_is_from": "the Materials Project"}, {"formula": "Ga2O3", "space_group": "C2/m", "share_of_atoms": 0.5, "formation_energy_eV_per_atom": -2.087, "structure_is_from": "the Materials Project"}], "energy_above_that_mixture_meV_per_atom": -28}, "measured": ["Measured at 100 K: a = 4.566 Å and c = 14.176 Å (Wang et al., Crystals, 2015; COD 1520321). The relaxed volume is 0.4% larger. In the measured cell, the relaxed fractional coordinates put every atom within 0.01 Å of its measured place.", "Measured: volume 8.53 Å³/atom (100 K, diffraction)."], "notes_on_the_results": {"notes": ["Through its 6 O, Ga shares corners with 6 Ga (Ga–O–Ga 126°) and 6 B. Through its 3 O, B shares corners with 6 Ga.", "The relaxed crystal is itself among the listed phases, one from the Materials Project, and the Materials Project or the COD lists a sample in its space group.", "No moments survive from a start with parallel spins.", "The band gap is direct, at Γ."]}, "run_times": {"relaxation_and_ground_state": ["r²SCAN single point, 2 runs (10 atoms): 9 s (100 k-points, spin-polarised) and 15 s (448 k-points) on 4 vCPUs.", "r²SCAN relaxation (10 atoms, 100 k-points, 5 steps): 7 s on 4 vCPUs (Intel Xeon Platinum 8259CL).", "r²SCAN single point with band energies, 2 runs (10 atoms, 100 k-points): 7 s (bands at 90 k-points) and 7 s (bands at 14 k-points) on 4 vCPUs (Intel Xeon).", "Together these used 3.0 vCPU-minutes."]}}